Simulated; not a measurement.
{"formula": "LaCo2Ni", "space_group": "R3m", "property": "magnetic moments under pressure", "method": {"name": "r²SCAN, from cells of slightly less and more volume with the shape and atoms relaxed, at 0 K", "program": "dft", "known_error": "In our tests of r²SCAN on three strongly magnetic metals, the net moment's fall with pressure was within 12% of the measured one in two of them, but three times too small in YFe₂, and in 29 crystals whose d ln m/d ln V was 1 or more, another meta-GGA found no magnetic order in half, and typically differed by a factor of two in the rest."}, "notes": ["The remaining notes are on the crystal's structure and ground state.", "r²SCAN puts the magnetic metals Cr, Fe and Co too low in energy beside many of their compounds, so one that has been made can seem unstable, most of all where that element is among its competing phases.", "r²SCAN can give a metal moments that are too large, or that the real one lacks, and can choose the wrong order."], "values": {"log_moment_slope_with_log_volume": 0.99, "hydrostatic_bulk_modulus_GPa": 87.2}, "structure": {"cell": {"a": 4.066, "c": 14.774}, "sites": [["La", "3a", 0, 0, 0], ["Co", "3a", 0, 0, 0.1877], ["Co", "3a", 0, 0, 0.502], ["Ni", "3a", 0, 0, 0.8079]], "relaxed_in": "r²SCAN", "starting_structure": "a calculated one from the Alexandria database"}, "ground_state": {"method": "r²SCAN", "program": "dft", "energy_above_hull_meV_per_atom": 62, "magnetic_order": "antiferromagnetic"}, "notes_on_the_results": {"notes": ["With 2% less and more volume (steps of 0.02 in ln V), and the shape and atoms relaxed, in the same magnetic order, the pressure changes by +1.80 and −1.69 GPa, which is a bulk modulus of 87.2 GPa. Each 1% of volume changes a by 0.30% and c by 0.41%.", "The integral of the spin density's size, which is 1.18 μB per atom, changes by −1.97% when squeezed and by +1.97% when stretched, so d ln m/d ln V is 0.99."]}, "run_times": {"this_property": ["r²SCAN relaxation in a fixed cell, 7 runs (8 atoms, 722 k-points, spin-polarised): from 16 s to 50 s (both of those: 3 steps) on 16 vCPUs, summing to 4.1 min."]}}